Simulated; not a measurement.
{"formula": "K3Y(BO3)2", "space_group": "Pnnm", "property": "Seebeck coefficient against doping and temperature", "of": {"carriers": "holes"}, "method": {"name": "Boltzmann equation at a constant relaxation time, on HSE06's bands with spin–orbit coupling, as our own script fitted them to its levels and r²SCAN's", "program": "The DFT code and BoltzTraP2 26.3.1", "known_error": "In our only tests with gaps over 1 eV in r²SCAN, on three oxides and TiCoSb, whose gaps reach 2.2 eV, it fell short of all 14 measured coefficients, typically by a third. Our checks add no k-points between the lines that a note describes, so a value can occasionally be off by several times what they show, above all where many bands cross near an edge, as in a supercell."}, "notes": ["Each mass is that of one parabolic band with as many holes and the same conductivity or Seebeck coefficient.", "The values without an axis are for grains of all orientations side by side.", "While one sign of carrier conducts, the coefficient depends on how the relaxation time changes with energy, and not on its length. The second set of values has scattering in proportion to the density of states, which in doped crystals missed measurements by more, nearly always falling short, and sometimes had the wrong sign.", "The highest power factor is sought among the dopings of 10¹⁷ to 10²¹ per cm³ that give the coefficient the carriers' own sign, and leave the Fermi level within 0.5 eV of the gap.", "Doping only moves the Fermi level in the static crystal's bands, which is crude at 10²¹ per cm³. Phonon drag and polarons are left out, and whether the crystal can be so doped or so heated isn't calculated.", "The remaining notes are on the crystal's structure and ground state.", "The gap in r²SCAN is typically 20 to 30% too narrow, by our tests."], "structure": {"cell": {"a": 6.8, "b": 9.366, "c": 5.533}, "sites": [["K", "2a", 0, 0, 0], ["K", "4g", 0.2286, 0.3322, 0], ["Y", "2d", 0, 0.5, 0.5], ["B", "4g", 0.2366, 0.666, 0], ["O", "4g", 0.3071, 0.8046, 0], ["O", "8h", 0.2002, 0.5968, 0.2164]], "relaxed_in": "r²SCAN", "starting_structure": "a calculated one from the Materials Project"}, "values": {"net_doping_per_cm3": [1e+18, 1e+19, 1e+20, 1e+21], "seebeck_coefficient_microvolt_per_K": {"300 K": [608, 411, 219, 73], "600 K": [697, 499, 303, 123], "900 K": [742, 544, 346, 156]}, "seebeck_coefficient_with_scattering_by_density_of_states_microvolt_per_K": {"300 K": [560, 362, 173, 36], "600 K": [643, 445, 249, 75], "900 K": [690, 492, 295, 108]}, "seebeck_coefficient_by_axis_microvolt_per_K": {"a": {"300 K": [null, null, null, 67], "600 K": [690, 492, 296, 114], "900 K": [733, 534, 337, 145]}, "b": {"300 K": [607, 410, 218, 69], "600 K": [690, 492, 296, 111], "900 K": [730, 531, 333, 140]}, "c": {"300 K": [609, 412, 221, 77], "600 K": [704, 506, 310, 134], "900 K": [753, 555, 357, 169]}}, "conductivity_over_relaxation_time_1e18_per_ohm_m_s": {"300 K": [0.014, 0.14, 1.4, 12], "600 K": [0.013, 0.13, 1.2, 11], "900 K": [0.011, 0.11, 1.1, 9.4]}, "conductivity_over_relaxation_time_by_axis_1e18_per_ohm_m_s": {"a": {"300 K": [null, null, null, 3.1], "600 K": [0.0031, 0.031, 0.31, 2.6], "900 K": [0.0026, 0.026, 0.25, 2.2]}, "b": {"300 K": [0.018, 0.18, 1.8, 15], "600 K": [0.016, 0.16, 1.6, 13], "900 K": [0.013, 0.13, 1.3, 11]}, "c": {"300 K": [0.02, 0.2, 2.0, 18], "600 K": [0.019, 0.19, 1.9, 17], "900 K": [0.017, 0.17, 1.7, 15]}}, "fermi_level_below_the_valence_band_top_eV": {"300 K": [-0.12, -0.06, 0.01, 0.13], "600 K": [-0.29, -0.18, -0.05, 0.11], "900 K": [-0.5, -0.32, -0.13, 0.08]}, "conductivity_mass_in_electron_masses": {"300 K": [2.0, 2.0, 2.0, 2.3], "600 K": [2.2, 2.2, 2.3, 2.6], "900 K": [2.6, 2.6, 2.7, 3.0]}, "seebeck_mass_in_electron_masses": {"300 K": [2.4, 2.4, 2.4, 2.5], "600 K": [2.4, 2.4, 2.4, 2.3], "900 K": [2.3, 2.3, 2.3, 2.1]}, "highest_power_factor_over_relaxation_time_1e10_W_per_m_K2_s": {"300 K": 7.8, "600 K": 18, "900 K": 23}, "doping_at_that_power_factor_per_cm3": {"300 K": 3e+20, "600 K": 6e+20, "900 K": 8e+20}, "seebeck_coefficient_at_that_power_factor_microvolt_per_K": {"300 K": 138, "600 K": 162, "900 K": 177}, "gap_of_these_bands_eV": 4.87}, "ground_state": {"method": "r²SCAN", "program": "dft", "energy_above_hull_meV_per_atom": 0, "magnetic_order": "none"}, "notes_on_the_results": {"notes": ["The bands are r²SCAN's, corrected by a fit to HSE06's own levels at 36 k-points. Near the edges the fit misses a point that is left out of it by about 1 meV, on average.", "The bands have a gap of 4.87 eV, against a gap of 3.75 eV in r²SCAN with spin–orbit coupling.", "Within 0.3 eV of their top, the valence bands have maxima at Γ (one valley) and at the zone-boundary point k = (0.5, 0, 0) (one valley, 0.10 eV lower). Here k is in the reciprocal axes of the conventional cell. Valleys with a barrier of under 15 meV between them count as one. Where two bands cross, the interpolation can make the crossing look like a valley.", "The sums count the calculated bands' states within 1.2 eV of the band edges, with BoltzTraP2's limit on the Fermi function's argument (fd._FD_XMAX) set to 60. For the second set, our script finds the mean squared velocity at each energy in bins of 0.005 meV, on up to eight randomly shifted k-meshes.", "BoltzTraP2 interpolated the bands from 302 k-points that symmetry leaves distinct, and misses further points near the edges by about 1 meV. The crystal's lattice planes lie up to 9.4 Å apart, so each k-point near a band edge was put on a line of 12 across the zone, at right angles to those planes. As a check, the sums were repeated with lines of half as many, and with a Fourier series that is smoother from one line to the next, each time with other random shifts. That changes the given tables of Seebeck coefficients and conductivities by 4% or less, with a coefficient's size taken as at least 86 μV/K and at most 500. Any that it changes by over 5%, or doesn't give, is null, as is an axis's coefficient wherever its conductivity is. So is any mass or power factor that rests on one, or itself changes by over 10%, or whose best doping isn't settled."]}, "run_times": {"this_property": ["r²SCAN+SOC single point with band energies, 4 runs (24 atoms, 36 k-points): from 15 s (bands at 6 k-points) to 53 s (bands at 78 k-points) on 16 vCPUs (AMD EPYC), summing to 2.0 min.", "Gaussian-process model of a hybrid's correction to the bands, 3 runs: 1 s each on 4 vCPUs (Intel Xeon), summing to 3 s.", "HSE06+SOC single point with band energies, 3 runs (24 atoms, 12 k-points, light settings): from 57 s (bands at 9 k-points) to 79 s (bands at 12 k-points) on 32 vCPUs (AMD EPYC), summing to 3.2 min.", "r²SCAN+SOC single point with band energies, 2 runs (24 atoms, 36 k-points): 73 s (bands at 98 k-points) and 2.4 min (bands at 97 k-points) on 16 vCPUs (Intel Xeon).", "BoltzTraP2, band interpolation and Boltzmann transport, 3 runs (24 atoms, 10 bands): from 8 s (204 irreducible k-points) to 11 s (302 irreducible k-points) on 4 vCPUs (AMD EPYC), summing to 29 s.", "BoltzTraP2, band interpolation and search for valleys (24 atoms, 10 bands, 113 irreducible k-points): 2 s on 4 vCPUs (AMD EPYC).", "Together these used 3.3 vCPU-hours."]}}